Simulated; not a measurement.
{"formula": "BaZn2As2", "space_group": "Pnma", "property": "band gap's change with temperature", "method": {"name": "the non-adiabatic theory of Allen, Heine and Cardona, with r²SCAN's electrons and harmonic phonons from displaced atoms in a supercell, and a learned potential's thermal expansion", "program": "VASP 6.6.1, with our DFT code for the Born charges, the electronic permittivity and the expansion's effect on the gap; UPET 0.3.1 for the learned potentials; phonopy 4.13.0 to test the phonons; and our own scripts for the force constants, the longest polar waves, Fröhlich's estimate and the expansion", "known_error": "In our tests on tetrahedral group IV, III–V and II–VI semiconductors, 12 slopes near 300 K were typically 12% off measurement, mostly too gentle, and 15 zero-point shifts 40% off (most against the values in Miglio et al., arXiv:2011.12765), mostly too large in size, but other crystals may err far more: in LiH the method missed nearly all of the gap's measured fall from 0 to 300 K."}, "notes": ["Each shift, and each change of the cell, is from the static crystal, whose atoms are at rest. A band edge's shift is positive upward in energy. The edges' wave vectors are the ground state's, and a real or warm crystal may order its valleys otherwise. Excitons, spin–orbit coupling and the phonons' anharmonicity are left out.", "The thermal expansion is by the quasi-harmonic approximation to first order, in the learned potential PET-MAD, on a structure that the potential relaxed and DFT didn't. Its strains are put on the cell that is given, and DFT gives their effect on the gap.", "Such potentials' expansions are typically 10 to 20% off measurement, and sometimes far more, and they often err on which axis expands more.", "The phonons were calculated in one supercell, of 60 atoms and with one wave vector for its electrons, and interpolated to a mesh of 8×18×8, with a correction for longer polar waves.", "Fröhlich's binding, αħω, is what the field of the polar phonons alone would give a carrier at its band edge, and is only for comparison. Its mass is the square of the mean of √m over directions and over the edge's bands, a polar phonon's energy from the edge.", "The gap at 300 K is the ground state's gap plus the shift, so it has that gap's error."], "caution": "Some of these results are doubtful; see the notes after them.", "values": {"slope_at_300_K_meV_per_K": 0.0, "zero_point_shift_meV": -23, "shift_at_300_K_meV": -20, "change_from_0_to_300_K_meV": 3, "band_gap_at_300_K_in_r²SCAN_eV": 0.52, "by_vibrations_at_a_fixed_lattice": {"slope_at_300_K_meV_per_K": -0.1, "zero_point_shift_meV": -31, "shift_at_300_K_meV": -50}, "by_thermal_expansion": {"slope_at_300_K_meV_per_K": 0.09, "zero_point_shift_meV": 8, "shift_at_300_K_meV": 30}, "valence_edge_at_a_fixed_lattice": {"at": "Γ", "slope_at_300_K_meV_per_K": -0.01, "zero_point_shift_meV": 12, "shift_at_300_K_meV": 7}, "conduction_edge_at_a_fixed_lattice": {"at": "Γ", "slope_at_300_K_meV_per_K": -0.1, "zero_point_shift_meV": -20, "shift_at_300_K_meV": -43}, "frohlich_coupling": {"hole": 0.54, "electron": 0.6}, "frohlich_binding_meV": {"hole": 12, "electron": 13}, "frohlich_mass_m_e": {"hole": 0.37, "electron": 0.41}, "mean_electronic_permittivity": 12.5, "mean_static_permittivity": 22.7, "mean_polar_phonon_meV": 21, "mean_phonon_meV": 16, "rms_displacement_along_one_axis_pm": {"Zn": {"0 K": 4.8, "300 K": 10.6}, "As": {"0 K": 4.2, "300 K": 9.1}, "Ba": {"0 K": 4.1, "300 K": 10.6}}, "volume_change_in_a_learned_potential_percent": {"0 K": 0.48, "300 K": 1.57}, "axes_change_at_300_K_in_a_learned_potential_percent": {"a": 0.53, "b": 0.46, "c": 0.58}}, "measured": ["Measured on BaZn2As2 (tetragonal ThCr2Si2-type (beta), I4/mmm): band gap 0.23 eV (ceramic, four-probe dc conductivity)."], "structure": {"cell": {"a": 10.032, "b": 4.246, "c": 10.874}, "sites": [["Ba", "4c", 0.247, 0.25, 0.3262], ["Zn", "4c", 0.048, 0.25, 0.6172], ["Zn", "4c", 0.099, 0.25, 0.0505], ["As", "4c", 0.3504, 0.25, 0.0399], ["As", "4c", 0.4788, 0.25, 0.6595]], "relaxed_in": "r²SCAN", "starting_structure": "a measured one from the Crystallography Open Database"}, "ground_state": {"method": "r²SCAN", "program": "our DFT code", "energy_above_hull_meV_per_atom": 0, "band_gap_eV": 0.54, "magnetic_order": "none"}, "notes_on_the_results": {"notes": ["The crystal distorts, or has imaginary modes at rest or under a slight strain, in the learned potential PET-OMAD, which relaxes the structure in place of DFT.", "A second learned potential, PET-OMat, gives its own expansion, likewise of a structure that it relaxed, which moves the gap by +8 meV at 0 K and +36 meV at 300 K, with a slope of +0.115 meV/K.", "Halving that mesh moves the shifts at 0 and 300 K by 11 and 4 meV, and the slope by 0.03 meV/K.", "In VASP's runs for the vibrations, the gap between the wave vectors of the ground state's edges is 0.54 eV before any shift.", "The remaining notes are on the crystal's structure and ground state.", "Learned potentials relaxed some other structures of this formula and put them higher, and DFT didn't calculate them, so one may still be lower.", "At its size, the gap in r²SCAN is typically 20 to 40% too narrow, by our tests, and can be under half the real one."]}, "run_times": {"this_property": ["Our DFT code, r²SCAN DFPT permittivity and Born charges with their ground state (20 atoms, 84 k-points, further k-points of its own for the field's response): 9.5 min on 16 vCPUs (Intel Xeon).", "The learned potential PET-OMAD, relaxation and elastic constants (20 atoms): 13 s on 4 vCPUs (Intel Xeon).", "The learned potential PET-MAD, relaxation, and quasi-harmonic phonons in supercells (20-atom unit cell): 3.5 min on 4 vCPUs (Intel Xeon).", "Our DFT code, r²SCAN single point, 7 runs (20 atoms, 84 k-points): 30 to 35 s each on 4 vCPUs (AMD EPYC), summing to 3.8 min.", "Our DFT code, r²SCAN single point with band energies, 7 runs (20 atoms, 60 k-points, bands at 24 k-points): 11 to 24 s each on 16 vCPUs, summing to 1.9 min.", "The learned potential PET-OMat, relaxation, and quasi-harmonic phonons in supercells (20-atom unit cell): 3.3 min on 4 vCPUs (Intel Xeon)."]}}